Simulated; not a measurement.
{"formula": "C20H10N4O4", "space_group": "Cmce", "property": "spin–orbit splittings at the band edges", "method": {"name": "r²SCAN with spin–orbit coupling", "program": "dft", "known_error": "In our tests on 11 semiconductors with no atom heavier than tellurium, r²SCAN's split-off energies were typically 5% under the measured ones (in Carrier and Wei, arXiv:cond-mat/0403409), while its gaps are usually too narrow, and its spin splittings have had only one test against measurement (Sakano et al., arXiv:1205.3005)."}, "notes": ["The bands, and so the gap, were made self-consistent with spin–orbit coupling, with no atom moved.", "The crystal has an inversion, which with time reversal keeps every level twofold, so no band's spins are split.", "Coordinates of k are in the reciprocal axes of the conventional cell."], "caution": "The crystal's structure or ground state is in some doubt; see the notes after the results.", "structure": {"cell": {"a": 34.457, "b": 5.598, "c": 7.746}, "sites": [["C", "8d", 0.1388, 0, 0], ["C", "8f", 0, 0.2244, 0.0912], ["C", "16g", 0.034, 0.1084, 0.044], ["C", "16g", 0.0749, 0.1792, 0.0746], ["C", "16g", 0.1588, 0.1943, 0.9335], ["C", "16g", 0.1991, 0.1849, 0.9369], ["H", "8f", 0, 0.1072, 0.66], ["H", "16g", 0.1436, 0.1536, 0.38], ["H", "16g", 0.2163, 0.1673, 0.3877], ["O", "16g", 0.0867, 0.1467, 0.6503], ["N", "8d", 0.0976, 0, 0], ["N", "8d", 0.2192, 0, 0]], "relaxed_in": "r²SCAN+rVV10", "starting_structure": "a measured one from the Crystallography Open Database"}, "values": {"r²SCAN_gap_without_the_coupling_eV": 1.4, "r²SCAN_gap_with_the_coupling_eV": 1.4, "valence_top_at": "zone-boundary point k = (1, 0, 0)", "conduction_bottom_at": "zone-boundary point k = (1, 0, 0)", "valence_spin_splitting_meV": 0, "valence_spin_splitting_coefficient_α_eV_Å": 0, "conduction_spin_splitting_meV": 0, "conduction_spin_splitting_coefficient_α_eV_Å": 0}, "ground_state": {"method": "r²SCAN+rVV10", "program": "dft", "energy_above_hull_meV_per_atom": 251, "magnetic_order": "none"}, "notes_on_the_results": {"notes": ["Without the coupling, neither edge is a threefold level that lies clear of the other bands, so no split-off energy is given.", "The remaining notes are on the crystal's structure and ground state.", "Its volume ends 6% smaller than in the measured structure from which it began. The calculation leaves out thermal and zero-point expansion.", "In our tests on crystals of molecules, so narrow a gap in r²SCAN+rVV10 was typically 25 to 40% narrower than HSE06's, which may itself be too narrow."]}, "run_times": {"this_property": ["r²SCAN single point, 2 runs (76 atoms): 3 s (15 k-points) and 8 s (60 k-points) on 16 vCPUs (AMD EPYC).", "r²SCAN single point with band energies, 2 runs (76 atoms, 15 k-points): 4 s (bands at 4 k-points) and 23 s (bands at 33 k-points) on 16 vCPUs.", "r²SCAN+SOC single point with band energies (76 atoms, 15 k-points, with a search for the band edges over many further k-points): 14 s on 16 vCPUs (AMD EPYC).", "Together these used 14 vCPU-minutes."]}}